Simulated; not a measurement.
{"formula": "WO3", "space_group": "Pbcm", "property": "electronic permittivity and Born charges", "method": {"name": "HSE06 perturbation theory, with the ions held, on the structure from r²SCAN", "program": "dft", "known_error": "In our tests of HSE06 on 19 crystals without moments, the electronic permittivity was typically 2% from the measured one, and at worst 35% too low."}, "notes": ["Those differ slightly, which adds to the error of any difference between the runs, and can by itself fail a check.", "The indices and the reflectance, at normal incidence, hold well below the gap and above the vibrations, and the polarisability is by Clausius and Mossotti's relation. A single permittivity is a mean over directions, and the single index and the reflectance follow from the mean electronic permittivity. The principal indices are listed lowest first, and the birefringence is their spread.", "Tensors have x along a and y in the plane of a and b, and a Born tensor is that of the atom at its site's listed position, with a row for each direction of the field. An element's sites are numbered in the structure's order.", "The values leave out spin–orbit coupling.", "The remaining notes are on the crystal's structure and ground state.", "The gap in r²SCAN is typically 20 to 30% too narrow, by our tests."], "caution": "Some of these results are doubtful; see the notes after them.", "values": {"electronic_permittivity": 4.75, "refractive_index": 2.18, "principal_refractive_indices": [2.065, 2.134, 2.329], "birefringence": 0.263, "reflectance_below_the_gap": 0.138, "electronic_polarisability_Å3_per_formula_unit": 7.4, "electronic_permittivity_tensor": [[4.27, 0, 0], [0, 4.55, 0], [0, 0, 5.42]], "born_charges_e": [{"site": "W", "mean": 8.67, "tensor": [[7.44, -0.18, 0], [-0.65, 8.16, 0], [0, 0, 10.41]]}, {"site": "O1", "mean": -3.38, "tensor": [[-1.11, -0.14, -0.53], [-0.11, -1.21, -0.46], [-0.97, -0.94, -7.82]]}, {"site": "O2", "mean": -2.76, "tensor": [[-1.0, 0.36, 0], [0.72, -5.94, 0], [0, 0, -1.34]]}, {"site": "O3", "mean": -2.53, "tensor": [[-5.33, -0.18, 0], [-0.55, -1.01, 0], [0, 0, -1.25]]}]}, "measured": ["Measured on WO3 (P21/c): electronic permittivity 5 (300 K).", "Measured on WO3 (P21/c): refractive index 2.3.", "Measured on WO3 (P21/c): refractive index 2.5 (single crystal, 298 K, mean of principal indices, modified Chaulnes method).", "Measured on WO3 (P21/c): size of the birefringence 0.42 (single crystal, 298 K, maximum birefringence, modified Chaulnes method)."], "structure": {"cell": {"a": 3.907, "b": 7.673, "c": 7.45}, "sites": [["W", "4d", 0.0608, 0.0298, 0.25], ["O", "4a", 0, 0, 0], ["O", "4d", 0.0076, 0.2598, 0.25], ["O", "4d", 0.4906, 0.5132, 0.25]], "relaxed_in": "r²SCAN", "starting_structure": "a calculated one from the Materials Project"}, "ground_state": {"method": "r²SCAN", "program": "dft", "energy_above_hull_meV_per_atom": 0, "magnetic_order": "none"}, "notes_on_the_results": {"notes": ["The field's k-mesh was a little too coarse. So HSE06's response is corrected by two thirds of the change that r²SCAN shows from that mesh to a converged one, since HSE06's electronic permittivity changed by about that share in our tests. Uncorrected, the mean electronic permittivity is 4.68.", "The structure's stability wasn't tested in HSE06. In r²SCAN a vibration at Γ is imaginary, at 56i cm⁻¹."]}, "run_times": {"this_property": ["HSE06 single point (16 atoms, 24 k-points): 13 s on 16 vCPUs (AMD EPYC).", "HSE06 DFPT permittivity and Born charges with their ground state (16 atoms, 24 k-points): 9.6 min on 16 vCPUs (AMD EPYC).", "r²SCAN DFPT permittivity and Born charges with their ground state (16 atoms, 24 k-points): 40 s on 16 vCPUs (AMD EPYC).", "r²SCAN DFPT permittivity and Born charges with their ground state (16 atoms, 72 k-points, further k-points of its own for the field's response): 56 s on 16 vCPUs (AMD EPYC).", "Together these used 3.0 vCPU-hours."]}}